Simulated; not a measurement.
{"series": "A molecule breaks one of a surface atom's bonds (the proton's relay: none; the surface: Si₀.₅Ge₀.₅(100), with OH on each dimer's Si and H on its Ge, on alternate sides of the row; the site: 2; the bond: to *GeH (a dimer bond); the atom's end groups: (OH); the atom's bonds to the solid: 3)", "what_changes": "the etchant", "about": "These values are gathered from the members' own records, and the series may have further members that aren't given here. A pair of members is compared in the methods that have both. The methods disagree on it if two put it in opposite orders, each by more than any stated margin, and it's otherwise too close to tell if one is within that margin. Signs are counted likewise. A percentage is null where the mean size is within the margin. Agreement between methods doesn't show that they're right.", "quantities": [{"quantity": "the barrier from the lowest earlier minimum on the surface to the saddle, in eV", "methods_and_checks": [{"for": ["HBr", "HCl"], "about": "Plane-wave PAW DFT on slabs in VASP 6.6.1, with no zero-point terms. A learned potential proposed the structures, r²SCAN+rVV10 converged them, and any other method is a single point on those. Where 17 saddles from the same search were set against experiments, mostly for small molecules on silicon and metals, r²SCAN+rVV10's energy from the gas was off by 0.38 eV on average (70% of their mean size), and too low in 16. Against seven measured activation energies of eliminations from silanes, halodisilanes and germanes in the gas, r²SCAN+rVV10 with zero-point terms was off by 0.18 eV on average (8%), and missed our mark on the changes between like reactions (0.28 eV off, or about 100% of their mean size). On those molecules ωB97M-V (7%) and CCSD(T) (5%) met our marks. The highest step of one atom's removal didn't predict the measured activation energies of eight whole etches of Si and SiO₂, and missed our mark. Three of those, all by halogens or their atoms, had a stage for which no path to a stable product was found, and the other five were off by 0.8 eV on average (about 80%). These checks, and any counts of repeated searches, are from calculations in our DFT code, another code. The quickest 26 of 28 steps that were searched afresh in both codes had the same sort of outcome, though in one a search found only a part of the path. Their r²SCAN+rVV10 barriers and other energies differed by a mean 0.018 eV (under 2%), and by at most 0.05 eV but for two reaction energies (0.13 and 0.28 eV), whose searches probably found different products. The other 2 weren't compared. RPBE has no dispersion term, so can put a state that dispersion binds, as it does a large adsorbed molecule, far too high. The methods' agreement is therefore also counted without it."}, {"for": ["HF", "H₂O"], "about": "Plane-wave PAW DFT on slabs in VASP 6.6.1, with no zero-point terms. A learned potential proposed the structures, r²SCAN+rVV10 converged them, and any other method is a single point on those. Where 17 saddles from the same search were set against experiments, mostly for small molecules on silicon and metals, r²SCAN+rVV10's energy from the gas was off by 0.38 eV on average (70% of their mean size), and too low in 16. Against seven measured activation energies of eliminations from silanes, halodisilanes and germanes in the gas, r²SCAN+rVV10 with zero-point terms was off by 0.18 eV on average (8%), and missed our mark on the changes between like reactions (0.28 eV off, or about 100% of their mean size). On those molecules ωB97M-V (7%) and CCSD(T) (5%) met our marks. The highest step of one atom's removal didn't predict the measured activation energies of eight whole etches of Si and SiO₂, and missed our mark. Three of those, all by halogens or their atoms, had a stage for which no path to a stable product was found, and the other five were off by 0.8 eV on average (about 80%). These checks, and any counts of repeated searches, are from calculations in our DFT code, another code. The quickest 26 of 28 steps that were searched afresh in both codes had the same sort of outcome, though in one a search found only a part of the path. Their r²SCAN+rVV10 barriers and other energies differed by a mean 0.018 eV (under 2%), and by at most 0.05 eV but for two reaction energies (0.13 and 0.28 eV), whose searches probably found different products. The other 2 weren't compared. RPBE has no dispersion term, so can put a state that dispersion binds, as it does a large adsorbed molecule, far too high. The methods' agreement is therefore also counted without it. A value “on a cluster” is a hybrid's on the slab, corrected to the named method on a cluster that is cut from it, and so isn't independent of that hybrid's."}], "members": [{"member": "HBr", "note": "No path was found."}, {"member": "HCl", "note": "No path was found."}, {"member": "HF", "note": "Its own record lists a doubt.", "r²SCAN+rVV10": 1.67, "HSE06-D3(BJ)": 1.77, "rev-vdW-DF2": 1.55, "RPBE": 1.62, "ωB97M-V on a cluster": 1.79}, {"member": "H₂O", "note": "Its own record lists a doubt.", "r²SCAN+rVV10": 1.36, "HSE06-D3(BJ)": 1.4, "rev-vdW-DF2": 1.32, "RPBE": 1.51, "ωB97M-V on a cluster": 1.4}], "agreement": {"margin": 0.03, "all methods but RPBE and ωB97M-V on a cluster": {"on_each_member's_sign": {"agree": 2, "disagree": 0}, "on_each_pair's_order": {"agree": 1, "disagree": 0}}, "all methods": {"on_each_member's_sign": {"agree": 2, "disagree": 0}, "on_each_pair's_order": {"agree": 1, "disagree": 0}}, "HSE06-D3(BJ) against r²SCAN+rVV10": {"on_each_member's_sign": {"agree": 2, "disagree": 0}, "on_each_pair's_order": {"agree": 1, "disagree": 0}, "mean_difference": 0.07, "mean_absolute_difference_as_percent_of_the_mean_size": 4.6, "mean_absolute_difference_in_changes_between_members_as_percent_of_their_mean_size": 19.4}, "rev-vdW-DF2 against r²SCAN+rVV10": {"on_each_member's_sign": {"agree": 2, "disagree": 0}, "on_each_pair's_order": {"agree": 1, "disagree": 0}, "mean_difference": -0.08, "mean_absolute_difference_as_percent_of_the_mean_size": 5.3, "mean_absolute_difference_in_changes_between_members_as_percent_of_their_mean_size": 25.8}, "RPBE against r²SCAN+rVV10": {"on_each_member's_sign": {"agree": 2, "disagree": 0}, "on_each_pair's_order": {"agree": 1, "disagree": 0}, "mean_difference": 0.05, "mean_absolute_difference_as_percent_of_the_mean_size": 6.6, "mean_absolute_difference_in_changes_between_members_as_percent_of_their_mean_size": 64.5}, "ωB97M-V on a cluster against r²SCAN+rVV10": {"on_each_member's_sign": {"agree": 2, "disagree": 0}, "on_each_pair's_order": {"agree": 1, "disagree": 0}, "mean_difference": 0.08, "mean_absolute_difference_as_percent_of_the_mean_size": 5.3, "mean_absolute_difference_in_changes_between_members_as_percent_of_their_mean_size": 25.8}}}, {"quantity": "the largest rise on the whole way from the reactants to the products, any desorption included, in eV", "methods_and_checks": [{"for": ["HBr", "HCl"], "about": "Plane-wave PAW DFT on slabs in VASP 6.6.1, with no zero-point terms. A learned potential proposed the structures, r²SCAN+rVV10 converged them, and any other method is a single point on those. Where 17 saddles from the same search were set against experiments, mostly for small molecules on silicon and metals, r²SCAN+rVV10's energy from the gas was off by 0.38 eV on average (70% of their mean size), and too low in 16. Against seven measured activation energies of eliminations from silanes, halodisilanes and germanes in the gas, r²SCAN+rVV10 with zero-point terms was off by 0.18 eV on average (8%), and missed our mark on the changes between like reactions (0.28 eV off, or about 100% of their mean size). On those molecules ωB97M-V (7%) and CCSD(T) (5%) met our marks. The highest step of one atom's removal didn't predict the measured activation energies of eight whole etches of Si and SiO₂, and missed our mark. Three of those, all by halogens or their atoms, had a stage for which no path to a stable product was found, and the other five were off by 0.8 eV on average (about 80%). These checks, and any counts of repeated searches, are from calculations in our DFT code, another code. The quickest 26 of 28 steps that were searched afresh in both codes had the same sort of outcome, though in one a search found only a part of the path. Their r²SCAN+rVV10 barriers and other energies differed by a mean 0.018 eV (under 2%), and by at most 0.05 eV but for two reaction energies (0.13 and 0.28 eV), whose searches probably found different products. The other 2 weren't compared. RPBE has no dispersion term, so can put a state that dispersion binds, as it does a large adsorbed molecule, far too high. The methods' agreement is therefore also counted without it."}, {"for": ["HF", "H₂O"], "about": "Plane-wave PAW DFT on slabs in VASP 6.6.1, with no zero-point terms. A learned potential proposed the structures, r²SCAN+rVV10 converged them, and any other method is a single point on those. Where 17 saddles from the same search were set against experiments, mostly for small molecules on silicon and metals, r²SCAN+rVV10's energy from the gas was off by 0.38 eV on average (70% of their mean size), and too low in 16. Against seven measured activation energies of eliminations from silanes, halodisilanes and germanes in the gas, r²SCAN+rVV10 with zero-point terms was off by 0.18 eV on average (8%), and missed our mark on the changes between like reactions (0.28 eV off, or about 100% of their mean size). On those molecules ωB97M-V (7%) and CCSD(T) (5%) met our marks. The highest step of one atom's removal didn't predict the measured activation energies of eight whole etches of Si and SiO₂, and missed our mark. Three of those, all by halogens or their atoms, had a stage for which no path to a stable product was found, and the other five were off by 0.8 eV on average (about 80%). These checks, and any counts of repeated searches, are from calculations in our DFT code, another code. The quickest 26 of 28 steps that were searched afresh in both codes had the same sort of outcome, though in one a search found only a part of the path. Their r²SCAN+rVV10 barriers and other energies differed by a mean 0.018 eV (under 2%), and by at most 0.05 eV but for two reaction energies (0.13 and 0.28 eV), whose searches probably found different products. The other 2 weren't compared. RPBE has no dispersion term, so can put a state that dispersion binds, as it does a large adsorbed molecule, far too high. The methods' agreement is therefore also counted without it. A value “on a cluster” is a hybrid's on the slab, corrected to the named method on a cluster that is cut from it, and so isn't independent of that hybrid's."}], "members": [{"member": "HBr", "note": "No path was found."}, {"member": "HCl", "note": "No path was found."}, {"member": "HF", "note": "Its own record lists a doubt.", "r²SCAN+rVV10": 1.67, "HSE06-D3(BJ)": 1.77, "rev-vdW-DF2": 1.55, "RPBE": 1.62, "ωB97M-V on a cluster": 1.79}, {"member": "H₂O", "note": "Its own record lists a doubt.", "r²SCAN+rVV10": 1.36, "HSE06-D3(BJ)": 1.4, "rev-vdW-DF2": 1.32, "RPBE": 1.51, "ωB97M-V on a cluster": 1.4}], "agreement": {"margin": 0.03, "all methods but RPBE and ωB97M-V on a cluster": {"on_each_member's_sign": {"agree": 2, "disagree": 0}, "on_each_pair's_order": {"agree": 1, "disagree": 0}}, "all methods": {"on_each_member's_sign": {"agree": 2, "disagree": 0}, "on_each_pair's_order": {"agree": 1, "disagree": 0}}, "HSE06-D3(BJ) against r²SCAN+rVV10": {"on_each_member's_sign": {"agree": 2, "disagree": 0}, "on_each_pair's_order": {"agree": 1, "disagree": 0}, "mean_difference": 0.07, "mean_absolute_difference_as_percent_of_the_mean_size": 4.6, "mean_absolute_difference_in_changes_between_members_as_percent_of_their_mean_size": 19.4}, "rev-vdW-DF2 against r²SCAN+rVV10": {"on_each_member's_sign": {"agree": 2, "disagree": 0}, "on_each_pair's_order": {"agree": 1, "disagree": 0}, "mean_difference": -0.08, "mean_absolute_difference_as_percent_of_the_mean_size": 5.3, "mean_absolute_difference_in_changes_between_members_as_percent_of_their_mean_size": 25.8}, "RPBE against r²SCAN+rVV10": {"on_each_member's_sign": {"agree": 2, "disagree": 0}, "on_each_pair's_order": {"agree": 1, "disagree": 0}, "mean_difference": 0.05, "mean_absolute_difference_as_percent_of_the_mean_size": 6.6, "mean_absolute_difference_in_changes_between_members_as_percent_of_their_mean_size": 64.5}, "ωB97M-V on a cluster against r²SCAN+rVV10": {"on_each_member's_sign": {"agree": 2, "disagree": 0}, "on_each_pair's_order": {"agree": 1, "disagree": 0}, "mean_difference": 0.08, "mean_absolute_difference_as_percent_of_the_mean_size": 5.3, "mean_absolute_difference_in_changes_between_members_as_percent_of_their_mean_size": 25.8}}}, {"quantity": "the saddle's energy from the gas, in eV", "methods_and_checks": [{"for": ["HBr", "HCl"], "about": "Plane-wave PAW DFT on slabs in VASP 6.6.1, with no zero-point terms. A learned potential proposed the structures, r²SCAN+rVV10 converged them, and any other method is a single point on those. Where 17 saddles from the same search were set against experiments, mostly for small molecules on silicon and metals, r²SCAN+rVV10's energy from the gas was off by 0.38 eV on average (70% of their mean size), and too low in 16. Against seven measured activation energies of eliminations from silanes, halodisilanes and germanes in the gas, r²SCAN+rVV10 with zero-point terms was off by 0.18 eV on average (8%), and missed our mark on the changes between like reactions (0.28 eV off, or about 100% of their mean size). On those molecules ωB97M-V (7%) and CCSD(T) (5%) met our marks. The highest step of one atom's removal didn't predict the measured activation energies of eight whole etches of Si and SiO₂, and missed our mark. Three of those, all by halogens or their atoms, had a stage for which no path to a stable product was found, and the other five were off by 0.8 eV on average (about 80%). These checks, and any counts of repeated searches, are from calculations in our DFT code, another code. The quickest 26 of 28 steps that were searched afresh in both codes had the same sort of outcome, though in one a search found only a part of the path. Their r²SCAN+rVV10 barriers and other energies differed by a mean 0.018 eV (under 2%), and by at most 0.05 eV but for two reaction energies (0.13 and 0.28 eV), whose searches probably found different products. The other 2 weren't compared. RPBE has no dispersion term, so can put a state that dispersion binds, as it does a large adsorbed molecule, far too high. The methods' agreement is therefore also counted without it."}, {"for": ["HF", "H₂O"], "about": "Plane-wave PAW DFT on slabs in VASP 6.6.1, with no zero-point terms. A learned potential proposed the structures, r²SCAN+rVV10 converged them, and any other method is a single point on those. Where 17 saddles from the same search were set against experiments, mostly for small molecules on silicon and metals, r²SCAN+rVV10's energy from the gas was off by 0.38 eV on average (70% of their mean size), and too low in 16. Against seven measured activation energies of eliminations from silanes, halodisilanes and germanes in the gas, r²SCAN+rVV10 with zero-point terms was off by 0.18 eV on average (8%), and missed our mark on the changes between like reactions (0.28 eV off, or about 100% of their mean size). On those molecules ωB97M-V (7%) and CCSD(T) (5%) met our marks. The highest step of one atom's removal didn't predict the measured activation energies of eight whole etches of Si and SiO₂, and missed our mark. Three of those, all by halogens or their atoms, had a stage for which no path to a stable product was found, and the other five were off by 0.8 eV on average (about 80%). These checks, and any counts of repeated searches, are from calculations in our DFT code, another code. The quickest 26 of 28 steps that were searched afresh in both codes had the same sort of outcome, though in one a search found only a part of the path. Their r²SCAN+rVV10 barriers and other energies differed by a mean 0.018 eV (under 2%), and by at most 0.05 eV but for two reaction energies (0.13 and 0.28 eV), whose searches probably found different products. The other 2 weren't compared. RPBE has no dispersion term, so can put a state that dispersion binds, as it does a large adsorbed molecule, far too high. The methods' agreement is therefore also counted without it. A value “on a cluster” is a hybrid's on the slab, corrected to the named method on a cluster that is cut from it, and so isn't independent of that hybrid's."}], "members": [{"member": "HBr", "note": "No path was found."}, {"member": "HCl", "note": "No path was found."}, {"member": "HF", "note": "Its own record lists a doubt.", "r²SCAN+rVV10": 0.94, "HSE06-D3(BJ)": 1.11, "rev-vdW-DF2": 0.86, "RPBE": 1.27, "ωB97M-V on a cluster": 1.11}, {"member": "H₂O", "note": "Its own record lists a doubt.", "r²SCAN+rVV10": 0.68, "HSE06-D3(BJ)": 0.78, "rev-vdW-DF2": 0.68, "RPBE": 1.26, "ωB97M-V on a cluster": 0.78}], "agreement": {"margin": 0.03, "all methods but RPBE and ωB97M-V on a cluster": {"on_each_member's_sign": {"agree": 2, "disagree": 0}, "on_each_pair's_order": {"agree": 1, "disagree": 0}}, "all methods": {"on_each_member's_sign": {"agree": 2, "disagree": 0}, "on_each_pair's_order": {"agree": 0, "disagree": 0, "too_close_to_tell": 1}}, "HSE06-D3(BJ) against r²SCAN+rVV10": {"on_each_member's_sign": {"agree": 2, "disagree": 0}, "on_each_pair's_order": {"agree": 1, "disagree": 0}, "mean_difference": 0.135, "mean_absolute_difference_as_percent_of_the_mean_size": 16.7, "mean_absolute_difference_in_changes_between_members_as_percent_of_their_mean_size": 26.9}, "rev-vdW-DF2 against r²SCAN+rVV10": {"on_each_member's_sign": {"agree": 2, "disagree": 0}, "on_each_pair's_order": {"agree": 1, "disagree": 0}, "mean_difference": -0.04, "mean_absolute_difference_as_percent_of_the_mean_size": 4.9, "mean_absolute_difference_in_changes_between_members_as_percent_of_their_mean_size": 30.8}, "RPBE against r²SCAN+rVV10": {"on_each_member's_sign": {"agree": 2, "disagree": 0}, "on_each_pair's_order": {"agree": 0, "disagree": 0, "too_close_to_tell": 1}, "mean_difference": 0.455, "mean_absolute_difference_as_percent_of_the_mean_size": 56.2, "mean_absolute_difference_in_changes_between_members_as_percent_of_their_mean_size": 96.2}, "ωB97M-V on a cluster against r²SCAN+rVV10": {"on_each_member's_sign": {"agree": 2, "disagree": 0}, "on_each_pair's_order": {"agree": 1, "disagree": 0}, "mean_difference": 0.135, "mean_absolute_difference_as_percent_of_the_mean_size": 16.7, "mean_absolute_difference_in_changes_between_members_as_percent_of_their_mean_size": 26.9}}}, {"quantity": "the adsorption energy, in eV", "methods_and_checks": [{"for": ["HBr", "HCl"], "about": "Plane-wave PAW DFT on slabs in VASP 6.6.1, with no zero-point terms. A learned potential proposed the structures, r²SCAN+rVV10 converged them, and any other method is a single point on those. Where 17 saddles from the same search were set against experiments, mostly for small molecules on silicon and metals, r²SCAN+rVV10's energy from the gas was off by 0.38 eV on average (70% of their mean size), and too low in 16. Against seven measured activation energies of eliminations from silanes, halodisilanes and germanes in the gas, r²SCAN+rVV10 with zero-point terms was off by 0.18 eV on average (8%), and missed our mark on the changes between like reactions (0.28 eV off, or about 100% of their mean size). On those molecules ωB97M-V (7%) and CCSD(T) (5%) met our marks. The highest step of one atom's removal didn't predict the measured activation energies of eight whole etches of Si and SiO₂, and missed our mark. Three of those, all by halogens or their atoms, had a stage for which no path to a stable product was found, and the other five were off by 0.8 eV on average (about 80%). These checks, and any counts of repeated searches, are from calculations in our DFT code, another code. The quickest 26 of 28 steps that were searched afresh in both codes had the same sort of outcome, though in one a search found only a part of the path. Their r²SCAN+rVV10 barriers and other energies differed by a mean 0.018 eV (under 2%), and by at most 0.05 eV but for two reaction energies (0.13 and 0.28 eV), whose searches probably found different products. The other 2 weren't compared. RPBE has no dispersion term, so can put a state that dispersion binds, as it does a large adsorbed molecule, far too high. The methods' agreement is therefore also counted without it."}, {"for": ["HF", "H₂O"], "about": "Plane-wave PAW DFT on slabs in VASP 6.6.1, with no zero-point terms. A learned potential proposed the structures, r²SCAN+rVV10 converged them, and any other method is a single point on those. Where 17 saddles from the same search were set against experiments, mostly for small molecules on silicon and metals, r²SCAN+rVV10's energy from the gas was off by 0.38 eV on average (70% of their mean size), and too low in 16. Against seven measured activation energies of eliminations from silanes, halodisilanes and germanes in the gas, r²SCAN+rVV10 with zero-point terms was off by 0.18 eV on average (8%), and missed our mark on the changes between like reactions (0.28 eV off, or about 100% of their mean size). On those molecules ωB97M-V (7%) and CCSD(T) (5%) met our marks. The highest step of one atom's removal didn't predict the measured activation energies of eight whole etches of Si and SiO₂, and missed our mark. Three of those, all by halogens or their atoms, had a stage for which no path to a stable product was found, and the other five were off by 0.8 eV on average (about 80%). These checks, and any counts of repeated searches, are from calculations in our DFT code, another code. The quickest 26 of 28 steps that were searched afresh in both codes had the same sort of outcome, though in one a search found only a part of the path. Their r²SCAN+rVV10 barriers and other energies differed by a mean 0.018 eV (under 2%), and by at most 0.05 eV but for two reaction energies (0.13 and 0.28 eV), whose searches probably found different products. The other 2 weren't compared. RPBE has no dispersion term, so can put a state that dispersion binds, as it does a large adsorbed molecule, far too high. The methods' agreement is therefore also counted without it. A value “on a cluster” is a hybrid's on the slab, corrected to the named method on a cluster that is cut from it, and so isn't independent of that hybrid's."}], "members": [{"member": "HBr", "note": "Its own record lists a doubt.", "r²SCAN+rVV10": -0.45, "HSE06-D3(BJ)": -0.5, "rev-vdW-DF2": -0.46, "RPBE": -0.09}, {"member": "HCl", "note": "Its own record lists a doubt.", "r²SCAN+rVV10": -0.47, "HSE06-D3(BJ)": -0.49, "rev-vdW-DF2": -0.47, "RPBE": -0.14}, {"member": "HF", "note": "Its own record lists a doubt.", "r²SCAN+rVV10": -0.73, "HSE06-D3(BJ)": -0.67, "rev-vdW-DF2": -0.69, "RPBE": -0.34, "ωB97M-V on a cluster": -0.67}, {"member": "H₂O", "note": "Its own record lists a doubt.", "r²SCAN+rVV10": -0.67, "HSE06-D3(BJ)": -0.62, "rev-vdW-DF2": -0.63, "RPBE": -0.25, "ωB97M-V on a cluster": -0.62}], "agreement": {"margin": 0.03, "all methods but RPBE and ωB97M-V on a cluster": {"on_each_member's_sign": {"agree": 4, "disagree": 0}, "on_each_pair's_order": {"agree": 5, "disagree": 0, "too_close_to_tell": 1}}, "all methods": {"on_each_member's_sign": {"agree": 4, "disagree": 0}, "on_each_pair's_order": {"agree": 5, "disagree": 0, "too_close_to_tell": 1}}, "HSE06-D3(BJ) against r²SCAN+rVV10": {"on_each_member's_sign": {"agree": 4, "disagree": 0}, "on_each_pair's_order": {"agree": 5, "disagree": 0, "too_close_to_tell": 1}, "mean_difference": 0.01, "mean_absolute_difference_as_percent_of_the_mean_size": 7.8, "mean_absolute_difference_in_changes_between_members_as_percent_of_their_mean_size": 38.5}, "rev-vdW-DF2 against r²SCAN+rVV10": {"on_each_member's_sign": {"agree": 4, "disagree": 0}, "on_each_pair's_order": {"agree": 5, "disagree": 0, "too_close_to_tell": 1}, "mean_difference": 0.0175, "mean_absolute_difference_as_percent_of_the_mean_size": 3.9, "mean_absolute_difference_in_changes_between_members_as_percent_of_their_mean_size": 18.3}, "RPBE against r²SCAN+rVV10": {"on_each_member's_sign": {"agree": 4, "disagree": 0}, "on_each_pair's_order": {"agree": 5, "disagree": 0, "too_close_to_tell": 1}, "mean_difference": 0.375, "mean_absolute_difference_as_percent_of_the_mean_size": 64.7, "mean_absolute_difference_in_changes_between_members_as_percent_of_their_mean_size": 28.8}, "ωB97M-V on a cluster against r²SCAN+rVV10": {"on_each_member's_sign": {"agree": 2, "disagree": 0}, "on_each_pair's_order": {"agree": 1, "disagree": 0}, "mean_difference": 0.055, "mean_absolute_difference_as_percent_of_the_mean_size": 7.9, "mean_absolute_difference_in_changes_between_members_as_percent_of_their_mean_size": 16.7}}}, {"quantity": "the reaction energy, in eV", "methods_and_checks": [{"for": ["HBr", "HCl"], "about": "Plane-wave PAW DFT on slabs in VASP 6.6.1, with no zero-point terms. A learned potential proposed the structures, r²SCAN+rVV10 converged them, and any other method is a single point on those. Where 17 saddles from the same search were set against experiments, mostly for small molecules on silicon and metals, r²SCAN+rVV10's energy from the gas was off by 0.38 eV on average (70% of their mean size), and too low in 16. Against seven measured activation energies of eliminations from silanes, halodisilanes and germanes in the gas, r²SCAN+rVV10 with zero-point terms was off by 0.18 eV on average (8%), and missed our mark on the changes between like reactions (0.28 eV off, or about 100% of their mean size). On those molecules ωB97M-V (7%) and CCSD(T) (5%) met our marks. The highest step of one atom's removal didn't predict the measured activation energies of eight whole etches of Si and SiO₂, and missed our mark. Three of those, all by halogens or their atoms, had a stage for which no path to a stable product was found, and the other five were off by 0.8 eV on average (about 80%). These checks, and any counts of repeated searches, are from calculations in our DFT code, another code. The quickest 26 of 28 steps that were searched afresh in both codes had the same sort of outcome, though in one a search found only a part of the path. Their r²SCAN+rVV10 barriers and other energies differed by a mean 0.018 eV (under 2%), and by at most 0.05 eV but for two reaction energies (0.13 and 0.28 eV), whose searches probably found different products. The other 2 weren't compared. RPBE has no dispersion term, so can put a state that dispersion binds, as it does a large adsorbed molecule, far too high. The methods' agreement is therefore also counted without it."}, {"for": ["HF", "H₂O"], "about": "Plane-wave PAW DFT on slabs in VASP 6.6.1, with no zero-point terms. A learned potential proposed the structures, r²SCAN+rVV10 converged them, and any other method is a single point on those. Where 17 saddles from the same search were set against experiments, mostly for small molecules on silicon and metals, r²SCAN+rVV10's energy from the gas was off by 0.38 eV on average (70% of their mean size), and too low in 16. Against seven measured activation energies of eliminations from silanes, halodisilanes and germanes in the gas, r²SCAN+rVV10 with zero-point terms was off by 0.18 eV on average (8%), and missed our mark on the changes between like reactions (0.28 eV off, or about 100% of their mean size). On those molecules ωB97M-V (7%) and CCSD(T) (5%) met our marks. The highest step of one atom's removal didn't predict the measured activation energies of eight whole etches of Si and SiO₂, and missed our mark. Three of those, all by halogens or their atoms, had a stage for which no path to a stable product was found, and the other five were off by 0.8 eV on average (about 80%). These checks, and any counts of repeated searches, are from calculations in our DFT code, another code. The quickest 26 of 28 steps that were searched afresh in both codes had the same sort of outcome, though in one a search found only a part of the path. Their r²SCAN+rVV10 barriers and other energies differed by a mean 0.018 eV (under 2%), and by at most 0.05 eV but for two reaction energies (0.13 and 0.28 eV), whose searches probably found different products. The other 2 weren't compared. RPBE has no dispersion term, so can put a state that dispersion binds, as it does a large adsorbed molecule, far too high. The methods' agreement is therefore also counted without it. A value “on a cluster” is a hybrid's on the slab, corrected to the named method on a cluster that is cut from it, and so isn't independent of that hybrid's."}], "members": [{"member": "HBr", "note": "Its own record lists a doubt.", "r²SCAN+rVV10": -1.11, "HSE06-D3(BJ)": -1.12, "rev-vdW-DF2": -1.02, "RPBE": -0.33}, {"member": "HCl", "note": "Its own record lists a doubt.", "r²SCAN+rVV10": -1.11, "HSE06-D3(BJ)": -1.07, "rev-vdW-DF2": -1.01, "RPBE": -0.37}, {"member": "HF", "note": "Its own record lists a doubt.", "r²SCAN+rVV10": -1.52, "HSE06-D3(BJ)": -1.33, "rev-vdW-DF2": -1.34, "RPBE": -0.88, "ωB97M-V on a cluster": -1.54}, {"member": "H₂O", "note": "Its own record lists a doubt. It's to the lowest product found. The path's own is -1.05 eV in r²SCAN+rVV10.", "r²SCAN+rVV10": -1.1, "HSE06-D3(BJ)": -0.96, "rev-vdW-DF2": -0.95, "RPBE": -0.39}], "agreement": {"margin": 0.03, "all methods but RPBE and ωB97M-V on a cluster": {"on_each_member's_sign": {"agree": 4, "disagree": 0}, "on_each_pair's_order": {"agree": 3, "disagree": 0, "too_close_to_tell": 3}}, "all methods": {"on_each_member's_sign": {"agree": 4, "disagree": 0}, "on_each_pair's_order": {"agree": 3, "disagree": 2, "too_close_to_tell": 1}}, "HSE06-D3(BJ) against r²SCAN+rVV10": {"on_each_member's_sign": {"agree": 4, "disagree": 0}, "on_each_pair's_order": {"agree": 3, "disagree": 0, "too_close_to_tell": 3}, "mean_difference": 0.09, "mean_absolute_difference_as_percent_of_the_mean_size": 7.9, "mean_absolute_difference_in_changes_between_members_as_percent_of_their_mean_size": 55.6}, "rev-vdW-DF2 against r²SCAN+rVV10": {"on_each_member's_sign": {"agree": 4, "disagree": 0}, "on_each_pair's_order": {"agree": 3, "disagree": 0, "too_close_to_tell": 3}, "mean_difference": 0.13, "mean_absolute_difference_as_percent_of_the_mean_size": 10.7, "mean_absolute_difference_in_changes_between_members_as_percent_of_their_mean_size": 25.4}, "RPBE against r²SCAN+rVV10": {"on_each_member's_sign": {"agree": 4, "disagree": 0}, "on_each_pair's_order": {"agree": 3, "disagree": 0, "too_close_to_tell": 3}, "mean_difference": 0.718, "mean_absolute_difference_as_percent_of_the_mean_size": 59.3, "mean_absolute_difference_in_changes_between_members_as_percent_of_their_mean_size": 35.7}}}]}